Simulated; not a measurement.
{"formula": "CuMn2O4", "space_group": "I4_1/amd", "property": "phonon-limited electrical resistivity", "method": {"name": "An attempt at harmonic phonons and their coupling to each spin's electrons by linear response in PBEsol, without spin–orbit coupling", "program": "dft", "known_error": "It leaves out magnons and disorder of the spins, and in our tests it gave 0.24 to 0.79 times the measured resistivities of seven magnets that are ordered at 300 K, and Fe's current a polarisation of 21%, against 77% measured in a film (arXiv:2412.20531)."}, "notes": ["It's in PBEsol since we don't run r²SCAN's linear response on magnets.", "The remaining notes are on the crystal's structure and ground state.", "r²SCAN binds monovalent Cu in oxides too weakly against divalent Cu and the metal, by about 0.1 eV for each Cu atom in our test against measurement. So it makes Cu₂O unstable against CuO and Cu, though the real one is stable.", "Without a U, r²SCAN can turn an insulating oxide or halide with moments into a metal.", "r²SCAN can give a metal moments that are too large, or that the real one lacks, and can choose the wrong order."], "caution": "The crystal's structure or ground state is in some doubt; see the notes after the results.", "structure": {"origin_choice": 2, "cell": {"a": 5.987, "c": 7.997}, "sites": [["Cu", "4a", 0, 0.75, 0.125], ["Mn", "8d", 0, 0, 0.5], ["O", "16h", 0, 0.0272, 0.262]], "relaxed_in": "r²SCAN", "starting_structure": "a calculated one from the Materials Project"}, "values": {"resistivity_300K_microohm_cm": null}, "ground_state": {"method": "r²SCAN", "program": "dft", "energy_above_hull_meV_per_atom": 28, "magnetic_order": "antiferromagnetic"}, "notes_on_the_results": {"notes": ["No value is given. In PBEsol it has an imaginary harmonic phonon, of 2.9i meV at q = (0.5, 0, 0.5) in the reciprocal axes of the cell that is given, but the energy's curvature along that mode is only −0.064 eV/Å². That is small enough to be an error of the meshes or the functional. In that phonon, O has 61% of the atoms' mean square displacement and Mn 32%. That displacement is 75% in the plane of a and b and 25% along c. Of the mean square motion between O and its nearest neighbours (Cu and Mn), 27% is along the bonds and the rest across them. The run stops at the first phonon past about 2.5i meV, so any that it hadn't reached may be more strongly imaginary. There were 2 runs, in which the phonons' mesh, the k-points and the Fermi surface's mesh stood for supercells of the following widths. At 12, 35 and 81 Å, a calculated phonon was imaginary, at 2.8i meV. At 12, 46 and 81 Å, a calculated phonon was imaginary, at 2.9i meV. For the linear response, the crystal was first relaxed again in PBEsol, where its volume is 4.6% smaller and its cell's proportions change by 4%. The moments within its atoms' spheres are 22% below the ground state's.", "The remaining notes are on the crystal's structure and ground state.", "The crystal's relaxation began in space group Fd-3m with 14 atoms in the primitive cell, and didn't keep that symmetry.", "Another structure of this formula, one from the Materials Project in space group Imma, lies 15 meV per atom below the crystal.", "Against the structure on which the magnetic orders were first compared, the lowest one's relaxation strains the crystal by up to 4.2%."]}, "run_times": {"this_property": ["PBEsol single point (14 atoms, 75 k-points, spin-polarised): 7 s on 4 vCPUs (AMD EPYC).", "PBEsol single point (14 atoms, 9×9×9 k-mesh, spin-polarised): 20 s on 16 vCPUs (AMD EPYC).", "PBEsol relaxation (14 atoms, 7×7×7 k-mesh, spin-polarised, 8 steps): 20 s on 16 vCPUs (AMD EPYC).", "PBEsol DFPT electron–phonon coupling with its ground state and Boltzmann resistivity, stopped early after an imaginary phonon, 2 runs (14 atoms, 2×2×2 q-mesh, spin-polarised): 16 min (6×6×6 k-mesh) and 36 min (8×8×8 k-mesh) on 60 vCPUs (Intel Xeon).", "Together these used 52 vCPU-hours."]}}